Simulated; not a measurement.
{"formula": "KGdSeS", "space_group": "R3m", "property": "magnetic ground state among collinear orders", "method": {"name": "r²SCAN+rVV10", "program": "dft", "known_error": "On compounds whose moments are Gd's in our tests, it told rightly whether a magnet has a net moment or is an antiferromagnet in 74 of 88, and gave a net moment to 14 of the 68 antiferromagnets. Its competing phases and elements may have used any of our builds. Put on one zero, their energies agreed within 0.13 meV per atom in nine of ten, but about one magnetic run in fifty ended in another state."}, "notes": ["The moments are spins alone, and a site's is that within a sphere whose radius is about 0.4 of its atom's shortest bond.", "The gap in r²SCAN+rVV10 is typically 20 to 30% too narrow, by our tests.", "The nearest spins form triangles, whose three spins can't all be opposed. So a non-collinear order, which this search leaves out, may be lower."], "caution": "Some of these results are doubtful; see the notes after them.", "values": {"magnetic_order": "antiferromagnetic", "kind_of_order_is_decided_in_this_method": true, "net_moment_μB_per_formula_unit": 0.0, "site_moments_μB": {"Gd": [6.97, -6.97]}, "list_of_orders": [{"order": "the ground state's order (spins opposed in 2/3 of the Gd–Gd pairs at 4.14 Å, 1/3 at 7.17 Å and 1/3 at 7.79 Å)", "energy_meV_per_magnetic_atom": -1.8}, {"order": "spins opposed in 2/3 of the Gd–Gd pairs at 4.14 Å, 2/3 at 7.17 Å and 1/3 at 7.79 Å", "energy_meV_per_magnetic_atom": -1.8}, {"order": "spins opposed in 2/3 of the Gd–Gd pairs at 4.14 Å, 2/3 at 7.17 Å and 2/3 at 7.79 Å", "energy_meV_per_magnetic_atom": -1.8}, {"order": "spins opposed in none of the Gd–Gd pairs at 4.14 Å, none at 7.17 Å and all at 7.79 Å", "energy_meV_per_magnetic_atom": 0.0}, {"order": "parallel spins", "energy_meV_per_magnetic_atom": 0}]}, "structure": {"cell": {"a": 4.142, "c": 22.243}, "sites": [["K", "3a", 0, 0, 0], ["Gd", "3a", 0, 0, 0.4945], ["Se", "3a", 0, 0, 0.2343], ["S", "3a", 0, 0, 0.7625]], "relaxed_in": "r²SCAN+rVV10", "starting_structure": "a calculated one from the Open Quantum Materials Database"}, "ground_state": {"method": "r²SCAN+rVV10", "program": "dft", "energy_above_hull_meV_per_atom": 4}, "notes_on_the_results": {"notes": ["By their coarse meshes of k-points, the list's energies can be several meV off.", "Spins are opposed in 2/3 of the Gd–Gd pairs at 4.14 Å. The spins form (110) layers 2.1 Å apart, two up and two down.", "This is the lowest state found from five collinear starts. The list's distances and energies, per Gd, are from rougher runs with fewer k-points, on the structure relaxed from parallel spins. With the full k-points, and relaxed only where that promised a gain, this state lies 1.8 meV per Gd below parallel spins. Relaxing this order promised next to no gain, so its structure is the one to which the parallel start relaxed."]}}